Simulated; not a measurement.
{"formula": "NaSc2S3", "space_group": "P6_3/mmc", "property": "band gap", "method": {"name": "HSE06, without phonons or spin–orbit coupling", "program": "dft", "known_error": "In our tests HSE06 closed several narrow gaps, of up to 0.3 eV, and an optical one of 0.75 eV. A zero can also be false where the real crystal has a lower symmetry."}, "notes": ["The calculation keeps the crystal's symmetry, so it could miss a gap that needs orbitals or charges to order, or atoms to pair."], "values": {"band_gap_eV": 0.0}, "structure": {"cell": {"a": 3.712, "c": 19.469}, "sites": [["Na", "2b", 0, 0, 0.25], ["Sc", "4f", "1/3", "2/3", 0.079], ["S", "2a", 0, 0, 0], ["S", "4f", "1/3", "2/3", 0.6519]], "relaxed_in": "r²SCAN", "starting_structure": "a calculated one from the Alexandria database"}, "ground_state": {"method": "r²SCAN", "program": "dft", "energy_above_hull_meV_per_atom": 15, "band_gap_eV": 0.0, "magnetic_order": "none"}, "run_times": {"this_property": ["HSE06 single point with band energies (12 atoms, 128 k-points, bands at 4 k-points): 59 s on 16 vCPUs (AMD EPYC)."]}}